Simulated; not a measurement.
{"formula": "Ba3Pd4Al4", "space_group": "Immm", "property": "relaxed structure and formation energy", "method": {"name": "r²SCAN", "program": "dft", "known_error": "On alloys and other crystals with few anions or none in our tests, it missed measured formation enthalpies by 0.05 eV per atom and volumes by 1.5% on average. Its competing phases and elements may have used any of our builds. Put on one zero, their energies agreed within 0.13 meV per atom in nine of ten, but about one magnetic run in fifty ended in another state."}, "notes": ["A learned potential took the relaxation's first steps, and DFT finished it. No distortion of lower symmetry was looked for, except any that an order of spins or orbitals brings, so the crystal may be unstable against one.", "The hull is built from a list of measured and predicted phases of these elements, in the same method. Most of those were relaxed by a learned potential and then loosely by DFT, which in a few left the potential's cell as it was.", "In our tests the cohesive energies of 22 transition metals missed by 0.4 eV per atom on average, and a compound carries its elements' errors in proportion.", "The states at the Fermi level are averaged over about 0.1 eV.", "A label such as Ba1 counts that element's sites, in the structure's order.", "The formation energy is relative to bcc Ba, fcc Pd (ferromagnetic in r²SCAN, unlike the real metal; the moments lower that metal by about 10 meV per Pd atom) and fcc Al."], "structure": {"cell": {"a": 4.411, "b": 7.681, "c": 14.763}, "sites": [["Ba", "2a", 0, 0, 0], ["Ba", "4j", 0.5, 0, 0.3869], ["Pd", "4h", 0, 0.2307, 0.5], ["Pd", "4i", 0, 0, 0.2214], ["Al", "8l", 0, 0.3113, 0.3162]], "relaxed_in": "r²SCAN", "before_relaxation": {"source": "a guess, made by putting other elements into a known structure and scaling its cell", "space_group": "Immm", "cell": {"a": 4.3, "b": 7.906, "c": 14.797}, "sites": [["Ba", "2a", 0, 0, 0], ["Ba", "4j", 0.5, 0, 0.3829], ["Pd", "4h", 0, 0.2137, 0.5], ["Pd", "4i", 0, 0, 0.2208], ["Al", "8l", 0, 0.3067, 0.3245]]}}, "values": {"formation_energy_eV_per_atom": -0.602, "energy_above_hull_meV_per_atom": 94, "cohesive_energy_eV_per_atom": 3.95, "band_gap_eV": 0.0, "states_at_fermi_level_per_eV_per_atom": 0.34, "unenhanced_sommerfeld_coefficient_mJ_per_K2_per_mol_of_atoms": 0.8, "density_g_per_cm3": 6.28, "volume_Å3_per_atom": 22.73, "magnetic_order": "none", "dimensions_of_bonding": 3, "is_polar": false, "nearest_neighbours_Å": {"Pd–Al": 2.7, "Ba–Pd": 3.02}, "neighbours": {"Ba1": "6 Pd (4 at 3.02 and 2 at 3.27 Å) [octahedron, angles 86 to 94°]", "Ba2": "6 Pd at 3.29 Å, 6 Al (2 at 3.33 and 4 at 3.42 Å) and 1 Ba at 3.34 Å", "Pd1": "2 Al at 2.78 Å, 6 Ba (2 at 3.02 and 4 at 3.29 Å) and 1 Pd at 3.54 Å", "Pd2": "6 Al (4 at 2.70 and 2 at 2.77 Å) and 3 Ba (1 at 3.27 and 2 at 3.29 Å)", "Al": "4 Pd (2 at 2.70, 1 at 2.77 and 1 at 2.78 Å), 3 Al (1 at 2.90 and 2 at 3.09 Å) and 3 Ba (1 at 3.33 and 2 at 3.42 Å)"}, "lowest_mixture_of_other_formulas": [{"formula": "BaPd2Al3", "space_group": "Cmcm", "share_of_atoms": 0.545, "formation_energy_eV_per_atom": -0.74, "structure_is_from": "OQMD"}, {"formula": "Ba2Pd", "space_group": "R3m", "share_of_atoms": 0.273, "formation_energy_eV_per_atom": -0.452, "structure_is_from": "OQMD"}, {"formula": "PdAl", "space_group": "P2_13", "share_of_atoms": 0.182, "formation_energy_eV_per_atom": -0.926, "structure_is_from": "the Materials Project"}], "energy_above_that_mixture_meV_per_atom": 94}, "notes_on_the_results": {"notes": ["Another structure of this formula, one built by analogy with a form of Ba₃Pt₄Al₄, in space group Cmcm, lies 90 meV per atom below the crystal. That structure has a formation energy of −0.692 eV per atom and 24.4 Å³ per atom, and is listed with 22 atoms in its primitive cell. On its own mesh of k-points, that structure's gap is zero in r²SCAN.", "No lower state came from starting with parallel spins."]}, "run_times": {"relaxation_and_ground_state": ["The learned potential PET-MAD, first guess at the structure, which DFT may not use (11 atoms): 10 s on 4 vCPUs (AMD EPYC).", "r²SCAN single point, 4 runs (11 atoms): from 11 s (135 k-points, light settings) to 22 s (135 k-points, spin-polarised, light settings) on 4 vCPUs (Intel Xeon), summing to 65 s.", "r²SCAN single point (11 atoms, 432 k-points): 11 s on 16 vCPUs (Intel Xeon).", "r²SCAN relaxation, 2 runs (11 atoms): 6 s (160 k-points, 5 steps) and 9 s (432 k-points, 4 steps) on 16 vCPUs (AMD EPYC).", "r²SCAN single point with band energies (11 atoms, 192 k-points, bands at 175 k-points): 15 s on 16 vCPUs (Intel Xeon).", "Together these used 16 vCPU-minutes."]}}